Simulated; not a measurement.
{"formula": "Ba4RhI2Cl", "space_group": "P2/m", "property": "band gap", "method": {"name": "HSE06, without phonons or spin–orbit coupling", "program": "dft", "known_error": "In our tests HSE06 closed several narrow gaps, of up to 0.3 eV, and an optical one of 0.75 eV. A zero can also be false where the real crystal has a lower symmetry."}, "notes": ["The calculation keeps the crystal's symmetry, so it could miss a gap that needs orbitals or charges to order, or atoms to pair."], "structure": {"cell": {"a": 8.071, "b": 4.508, "c": 8.709, "beta": 105.06}, "sites": [["Ba", "2m", 0.2329, 0, 0.7937], ["Ba", "2n", 0.2224, 0.5, 0.2025], ["Rh", "1a", 0, 0, 0], ["I", "1f", 0, 0.5, 0.5], ["I", "1g", 0.5, 0, 0.5], ["Cl", "1e", 0.5, 0.5, 0]], "relaxed_in": "r²SCAN+rVV10", "starting_structure": "a calculated one from the Alexandria database"}, "values": {"band_gap_eV": 0.0, "band_gap_with_spin_orbit_eV": null}, "ground_state": {"method": "r²SCAN+rVV10", "program": "dft", "energy_above_hull_meV_per_atom": 32, "band_gap_eV": 0.0, "band_gap_with_spin_orbit_eV": 0.0, "magnetic_order": "none"}, "notes_on_the_results": {"notes": ["HSE06 with spin–orbit coupling wasn't run, since so plain a metal would have no gap with it either."]}, "run_times": {"this_property": ["HSE06 single point with band energies (8 atoms, 50 k-points, bands at 12 k-points): 36 s on 16 vCPUs (Intel Xeon).", "HSE06 single point (8 atoms, 50 k-points): 25 s on 16 vCPUs (Intel Xeon).", "Together these used 16 vCPU-minutes."]}}